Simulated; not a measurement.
{"formula": "KBiO3", "space_group": "Pn-3", "property": "band gap", "method": {"name": "HSE06, without phonons or spin–orbit coupling, but for the values that name the coupling", "program": "dft", "known_error": "In our tests on 150 semiconductors to which it gave 1 to 4 eV, HSE06 missed the measured gap by 0.3 eV on average, and was up to about 1 eV too narrow in ionic ones."}, "notes": ["The change that spin–orbit coupling makes to the gap is from HSE06 made self-consistent with it.", "The remaining notes are on the crystal's structure and ground state.", "A real form can lie above another if it is made at high pressure or temperature. DFT can also misrank two forms, as r²SCAN puts rutile above anatase, and hcp Co above bcc."], "caution": "The crystal's structure or ground state is in some doubt; see the notes after the results.", "structure": {"origin_choice": 2, "cell": {"a": 10.038}, "sites": [["K", "4b", 0, 0, 0], ["K", "8e", 0.4058, 0.4058, 0.4058], ["Bi", "12g", 0.09, 0.75, 0.25], ["O", "12f", 0.6103, 0.25, 0.25], ["O", "24h", 0.0375, 0.086, 0.747]], "relaxed_in": "r²SCAN", "starting_structure": "a calculated one from the Materials Project"}, "values": {"band_gap_eV": 2.08, "gap_type": "indirect", "valence_top_at": "M", "conduction_bottom_at": "Γ", "least_direct_gap_eV": 2.12, "least_direct_gap_at": "Γ", "band_gap_with_spin_orbit_eV": 2.1, "least_direct_gap_with_spin_orbit_eV": 2.17}, "measured": ["Measured on KBiO3 (phase not stated): band gap 2.04 eV."], "ground_state": {"method": "r²SCAN", "program": "dft", "energy_above_hull_meV_per_atom": 6, "band_gap_eV": 1.17, "band_gap_with_spin_orbit_eV": 1.21, "magnetic_order": "none"}, "notes_on_the_results": {"notes": ["The remaining notes are on the crystal's structure and ground state.", "The crystal lies 6 meV per atom above another structure of this formula, one built by analogy with a form of KSbO₃, in space group R-3."]}, "run_times": {"this_property": ["HSE06 single point (60 atoms, 2×2×2 k-mesh): 31 s on 32 vCPUs (AMD EPYC).", "HSE06 single point (60 atoms, 4 k-points): 25 s on 16 vCPUs (AMD EPYC).", "HSE06+SOC single point (60 atoms, 4 k-points): 83 s on 32 vCPUs (Intel Xeon).", "Together these used 67 vCPU-minutes."]}}